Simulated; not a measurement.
{"formula": "LiAsSe2", "space_group": "Cc", "property": "electric field gradients and quadrupole couplings", "method": {"name": "r²SCAN", "program": "dft", "known_error": "In our tests on 74 crystals, 83 quadrupole couplings of various elements lay typically 10% from the measured ones, and within 25% four times in five, though small ones can be far off."}, "notes": ["The gradients are for atoms at rest. Vzz is the tensor's principal value of largest size. A coupling is the size of eQVzz/h, for the isotope's tabulated quadrupole moment Q (Stone, IAEA, INDC(NDS)-0833, 2021). A site's number counts its element's sites in the structure's order."], "caution": "The crystal's structure or ground state is in some doubt; see the notes after the results.", "values": {"sites": {"Li": {"Vzz_1e21_V_per_m2": 0.066, "asymmetry": 0.16, "isotope": "7Li", "quadrupole_coupling_size_MHz": 0.064, "highest_NQR_line_MHz": 0.032}, "As": {"Vzz_1e21_V_per_m2": -16.9, "asymmetry": 0.37, "Vzz_axis": "at 35° to its shortest bond (to Se)", "isotope": "75As", "quadrupole_coupling_size_MHz": 127, "highest_NQR_line_MHz": 65.0}, "Se1": {"Vzz_1e21_V_per_m2": 40.2, "asymmetry": 0.04}, "Se2": {"Vzz_1e21_V_per_m2": -38.0, "asymmetry": 0.25}}}, "structure": {"cell": {"a": 12.48, "b": 5.612, "c": 5.637, "beta": 112.72}, "sites": [["Li", "4a", 0, 0.2323, 0], ["As", "4a", 0.2155, 0.283, 0.6711], ["Se", "4a", 0.0136, 0.2634, 0.5193], ["Se", "4a", 0.2574, 0.2869, 0.2768]], "relaxed_in": "r²SCAN", "starting_structure": "a measured one from the Crystallography Open Database"}, "ground_state": {"method": "r²SCAN", "program": "dft", "energy_above_hull_meV_per_atom": 0, "magnetic_order": "none"}, "notes_on_the_results": {"notes": ["By Löwdin's projections, As's p orbital along the axis of Vzz holds 1.10 electrons, and the two across it 0.88 each on average. These counts move charge from anions to cations, so they compare only between sites with like neighbours, and to about 0.03 electron. In our tests such counts followed large changes of a gradient, but not always those of about 10%.", "The remaining notes are on the crystal's structure and ground state.", "Learned potentials relaxed some other structures of this formula and put them higher, and DFT didn't calculate them, so one may still be lower.", "At its size, the gap in r²SCAN is typically 20 to 40% too narrow, by our tests, and can be under half the real one."]}, "run_times": {"this_property": ["r²SCAN single point with electric field gradients (8 atoms, 245 k-points): 22 s on 4 vCPUs (AMD EPYC).", "r²SCAN single point (8 atoms, 245 k-points): 31 s on 4 vCPUs (AMD EPYC).", "Together these used 3.5 vCPU-minutes."]}}